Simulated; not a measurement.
{"film": "amorphous In–Ga–Zn oxide (In:Ga:Zn = 1:1:4)", "defect": "one or two trapped holes", "series": "Trapped holes in amorphous In–Ga–Zn oxide (In:Ga:Zn = 1:1:4), from site to site", "method": "Plane-wave PAW DFT in our DFT code, at the one k-point (¼, ¼, ¼) and at the film's own fixed lattice. r²SCAN found the structures, with the middle of a smooth cutoff at 330 eV in the searches and then at 540 eV. HSE06, DD-PBE0 and HISS are single points at those structures, at 510 eV. DD-PBE0 has 1/ε∞ = 0.272 of exact exchange, by the film's calculated ε∞, and HISS is a double range-separated hybrid. An even number of electrons was relaxed without spin, and then tested for a lower magnetic state in r²SCAN, but not in the hybrids. \"HSE06, relaxed\" is no single point, but has each structure converged again in HSE06. At each charge DFT relaxed starting structures about the site. Where a first round of those gave a form of the wanted sort, with an even number of electrons, a learned potential proposed more. The lowest form of that sort was taken, which needn't be the lowest in the cell. Where hops were searched, it then settled, step by step, into any lower minimum that it reaches with its charge kept, either over less than 0.2 eV or, if that minimum is no hop away, by a way no higher than its lowest hop. The film wasn't annealed about it. No atom comes or goes, and charge 0 is the perfect film. At +2 two O are bonded, as a peroxide. The first starts lay within about 3.5 Å of the chosen O, and were followed wherever they relaxed to. At +1 one hole is trapped, within 4.2 Å of the chosen O, and may lie on other atoms. A single hole counts as trapped if two atoms have at least 0.45 of its spin in r²SCAN, by Hirshfeld's moments. r²SCAN tends to spread a hole, and to distort the film too little about it. It may find none where a hybrid would, and the hybrids' single points may bind one too weakly. That, or a missed form, would make the correlation energy U too low. So a hole was also relaxed in HSE06 directly, with the metals pushed back from one O near the defect, and the spin set there. It began from r²SCAN's lowest minimum, or from the form with no hole, and r²SCAN's starts may include its result. In \"HSE06, relaxed\", levels and comparisons between sites take the lower of the two forms, unless that hole went over 4.2 Å away. Where it's over 0.1 eV the lower, those comparisons leave out the other methods' values that involve this charge, as a film's means always do. They leave out those values in every method where HSE06's hole didn't stay at the defect, and r²SCAN's lies over 0.2 eV above one that spread or went elsewhere. A formation energy has the Fermi level at the same method's conduction edge and has Kumagai and Oba's correction for a charge's images. A level (q/q′) is the Fermi level at which those charges' lowest forms tie. Unless they say otherwise, levels are counted from the same method's conduction edge in the perfect cell, with its atoms at rest, so a positive one is in the band. The valence edge is that cell's highest filled level, and a level under it means that the holes would rather be in the band. Two charges' forms may lie at different places, and what is calculated from both then includes the energy of that move. The edges are from a 2×2×2 mesh through Γ. Electrons that spread over more than a quarter of the atoms are the band's, and give no value. Atoms' charges and spins, lengths and harmonic wavenumbers are r²SCAN's, the last with all but the defect's own atoms held. A free energy adds the ideal gases, those atoms' modes and an O₂'s spin states, less the chosen O's three modes for each O of the film that those atoms include or replace, and no other change in the film's vibrations or edges. To see whether the glass itself had relaxed, each of r²SCAN's forms was undone and relaxed, which can miss a gain. A form one hop away wasn't, and may include one. It's the end of a hop that was recorded, and others may end lower. In, Ga and Zn count as bonded to O, F or N within 2.65, 2.35 and 2.5 Å, and to Cl within 0.35 more. Two anions are bonded within 2.1 Å, or 2.3 with Cl. A metal's count of O leaves out an added O₂. Its bond to O is broken or made if it passes that length by 0.15 Å on both sides. Coordinates are in Å from the middle of the defect's anions, or from the O that has most of a lone hole, as are a form's distances to the chosen site and to other forms. The film's change leaves out any atom that is added or taken out, with its bonds.", "film's_making": "The film is modelled by 6 cubic, periodic and stoichiometric cells of 156 atoms, with no surface and no hydrogen of their own. A learned potential cooled each from a melt, at 10 K/ps from 1,900 to 700 K, at no pressure. 2 more of this film's cells were dropped for beginning to crystallise. r²SCAN relaxed the cells to zero pressure, though a cube keeps a shear stress of about 1 GPa, and aged them: it put a vacancy (neutral, and +2) or a proton at each O, or a hydride beside each metal atom, relaxed, undid that and relaxed again, and kept any form that was over 0.04 eV lower with no O–O or metal–metal bond. A wider search can still find lower ones. A sputtered or ALD film isn't made so, and its structure may differ.", "known_errors": "At 30 sites of ten such defects in three compositions, r²SCAN's search was repeated with up to twice the starts and other random shakes. Of their 55 forms, 51 kept their energy within 0.05 eV. The other four differed by 0.3 to 0.5 eV (20 to 35% of r²SCAN's mean gap), two each way, so a search can miss a lower form. In cells four times as large, relaxed again in r²SCAN at the lower cutoff and with no new search, 55 formation energies moved by 0.13 eV, and 39 levels by 0.12 (root mean squares; both about 9% of that gap). Those of charged added O, of two holes and of two trapped electrons moved by up to 0.5. One lone hole spread further there. At the same structures, 16 r²SCAN levels differed in VASP by 0.04 eV, and 47 formation energies by 0.08 (root mean squares; 3 and 6% of that gap). From each method's conduction edge, 27 two-electron levels of added O, and of N, F or Cl in an O's place, lay on average 0.60 eV higher in r²SCAN than in the RPA with G₀W₀'s edge, and 0.42 higher in HSE06 (20 and 14% of G₀W₀'s gap). DD-PBE0's and HISS's differed from the RPA's by 2 and 4% of it (root mean squares).", "lab_check": "No energy or level of this defect in an amorphous film was compared with a measurement, so those and their trends with composition are unchecked. We found no sound measured energy of a peroxide of In, Ga or Zn. In crystals, the enthalpies of making Li₂O₂, SrO₂ and BaO₂ from their metals' oxides and O₂ were compared with measured ones, at 298 K and with r²SCAN's harmonic modes. HSE06's were too high by 0.29 eV for each added O (a root mean square; 49% of their size), which misses our bar of 0.2 eV, DD-PBE0's by 49%, HISS's by 41% and r²SCAN's by 27%. HSE06's changes between metals were off by 17% of the measured changes, within our bar of 50%. In crystalline β-Ga₂O₃ a spin resonance is put down to a hole that traps itself on one O, though that is disputed. r²SCAN's search found none there, which is a miss. HSE06's direct relaxation was added after that, and so doesn't count, but traps one, with its level 0.14 eV (3% of the gap) over the valence edge. HSE06's gap of amorphous InGaZnO₄ is 21% under measured ones, and DD-PBE0's and HISS's are 8 to 9% over.", "cell": {"atoms": "In12 Ga12 Zn48 O84", "side_Å": 12.52, "film's_density_g/cm³": 5.7}, "site": "cell 4, site 81, an O that was chosen for having the largest share of its cell's highest filled level in r²SCAN", "that_O_in_the_perfect_film": {"its_metals_(and_how_many_O_each_has)": "Zn at 1.93 Å (4 O), Zn at 1.98 Å (4 O), Zn at 2.00 Å (5 O), Zn at 2.04 Å (4 O)", "Bader_charge_e": -1.28, "electron's_potential_energy_over_the_mean_at_O_eV": 0.6, "atoms_within_3.5_Å_of_it_xyz": "O 0.00 0.00 0.00; Zn 1.74 0.23 -0.79; Zn 0.33 -1.34 1.41; Zn -1.23 -0.03 -1.57; Zn -1.34 1.14 1.03; O -0.75 -0.16 2.58; O -2.75 -0.66 -0.38; O -1.67 1.86 -1.48; Zn -0.06 2.82 -0.97; O 1.97 -1.41 -1.83; O 1.53 1.95 -1.77; O -0.68 3.04 0.88; O -0.82 -2.95 1.16; O -0.09 -0.03 -3.30; O 3.34 0.15 0.36"}, "cell's_gap_eV": {"r²SCAN": 1.25, "HSE06": 2.41, "DD-PBE0": 3.32, "HISS": 3.31, "HSE06, relaxed": 2.46}, "calculated_static_permittivity_in_the_correction": 12.2, "charges": [{"charge": "+2", "starting_structures": "46, of which 2 shared their charge with a band, or had no bond to hold it", "it_is": "a peroxide ion", "bonds": ["O–O at 1.505 Å"], "its_anions": [{"atom": "O", "its_metals_(and_how_many_O_each_has)": "Zn at 2.11 Å (4 O), Zn at 2.14 Å (6 O)", "Bader_charge_e": -0.69}, {"atom": "O", "its_metals_(and_how_many_O_each_has)": "Zn at 2.02 Å (4 O), Zn at 2.06 Å (4 O), In at 2.35 Å (6 O)", "Bader_charge_e": -0.73}], "from_the_chosen_site_Å": 4.12, "film's_change": {"furthest_move": "O by 1.09 Å", "move_over_0.5_Å": "3 O and 2 Zn", "bonds_broken": "1 In–O and 3 Zn–O", "bonds_made": "1 Zn–O"}, "atoms_within_3.5_Å_xyz": "O 0.51 -0.50 -0.23; O -0.51 0.50 0.23; Zn -2.14 -0.62 0.79; Zn -0.89 1.83 -1.24; Zn 2.53 0.08 -0.04; Zn -0.15 -2.31 -1.17; In 0.40 1.34 2.23; O 1.92 1.83 0.47; O -1.88 -2.19 -0.17; O 1.25 -0.48 2.90; In 1.41 -2.23 1.80; O 2.99 -1.58 0.61; O -0.34 -1.34 -3.15; O -2.08 -0.41 2.77", "its_own_atoms'_wavenumbers_cm⁻¹": [790, 470, 403, 348, 244, 152], "formation_energy_eV": {"r²SCAN": 3.07, "HSE06": 3.54, "DD-PBE0": 4.35, "HISS": 4.52, "HSE06, relaxed": 3.57}, "of_which_the_images'_correction_in_r²SCAN_eV": 0.42}, {"charge": "+1", "starting_structures": "11, of which 10 spread the hole over many atoms", "atoms_with_at_least_0.1_of_the_hole's_spin": [{"atom": "O", "its_metals_(and_how_many_O_each_has)": "Zn at 1.96 Å (4 O), Zn at 1.97 Å (4 O), Zn at 1.99 Å (6 O)", "Bader_charge_e": -0.95, "spin": 0.56}, {"atom": "O", "its_metals_(and_how_many_O_each_has)": "Zn at 1.91 Å (4 O), Zn at 1.92 Å (4 O), In at 2.09 Å (6 O)", "Bader_charge_e": -1.16, "spin": 0.18, "from_the_first_Å": 2.7}], "from_the_chosen_site_Å": 2.84, "film's_change": {"furthest_move": "Zn by 0.55 Å", "move_over_0.5_Å": "1 Zn and 2 O", "bonds_broken": "1 In–O and 2 Zn–O", "bonds_made": "1 Zn–O"}, "atoms_within_3.5_Å_xyz": "O 0.00 0.00 0.00; Zn 1.57 0.63 0.99; Zn 0.35 0.17 -1.93; Zn -1.06 -1.68 -0.08; O -1.66 1.42 1.59; O -1.32 -0.76 -2.30; O 0.41 -2.73 -1.07; O 0.99 2.40 1.53; Zn -1.85 2.40 -0.05; O 2.13 -0.84 1.99; O 2.79 1.47 -0.50; O -0.33 -2.85 1.55; O 0.58 2.10 -2.42; O -2.76 -1.51 0.96; O 1.91 -0.68 -2.80; In 0.49 -1.62 3.02; In 1.38 3.15 -0.57", "formation_energy_eV": {"r²SCAN": 1.67, "HSE06": 2.17, "DD-PBE0": 2.58, "HISS": 2.64, "HSE06, relaxed": 2.11}, "of_which_the_images'_correction_in_r²SCAN_eV": 0.09, "the_hole_as_it_relaxed_in_HSE06_directly,_with_that_method's_lengths_and_spins": {"atoms_with_at_least_0.1_of_the_hole's_spin": [{"atom": "O", "its_metals_(and_how_many_O_each_has)": "Zn at 2.01 Å (4 O), Zn at 2.16 Å (6 O), Zn at 2.21 Å (4 O), Zn at 2.29 Å (5 O)", "spin": 0.66}, {"atom": "O", "its_metals_(and_how_many_O_each_has)": "Ga at 1.82 Å (4 O), Zn at 1.95 Å (4 O), Zn at 2.03 Å (5 O), Zn at 2.32 Å (6 O)", "spin": 0.16, "from_the_first_Å": 2.48}], "from_the_chosen_site_Å": 3.24, "from_the_other_charges'_forms_Å": {"+2": 1.4}, "film's_change": {"furthest_move": "O by 0.34 Å"}, "formation_energy_eV": {"HSE06, relaxed": 2.19}}}], "between_the_charges'_forms_in_r²SCAN_Å": {"+2 and +1": 1.6}, "levels_from_the_conduction_edge_eV": {"(+2/0)": {"r²SCAN": -1.53, "HSE06": -1.77, "DD-PBE0": -2.18, "HISS": -2.26, "HSE06, relaxed": -1.78}, "(+2/+1)": {"r²SCAN": -1.4, "HSE06": -1.37, "DD-PBE0": -1.77, "HISS": -1.88, "HSE06, relaxed": -1.45}, "(+1/0)": {"r²SCAN": -1.67, "HSE06": -2.17, "DD-PBE0": -2.58, "HISS": -2.64, "HSE06, relaxed": -2.11}}, "those_levels_over_the_valence_edge_eV": {"(+2/0)": {"r²SCAN": -0.29, "HSE06": 0.64, "DD-PBE0": 1.14, "HISS": 1.05, "HSE06, relaxed": 0.67}, "(+2/+1)": {"r²SCAN": -0.15, "HSE06": 1.04, "DD-PBE0": 1.55, "HISS": 1.43, "HSE06, relaxed": 1.0}, "(+1/0)": {"r²SCAN": -0.42, "HSE06": 0.24, "DD-PBE0": 0.74, "HISS": 0.67, "HSE06, relaxed": 0.34}}, "correlation_energy_U,_the_second_electron's_level_less_the_first's_eV": {"r²SCAN": -0.27, "HSE06": -0.79, "DD-PBE0": -0.81, "HISS": -0.76, "HSE06, relaxed": -0.66}, "notes": ["At charge +1, r²SCAN's search also reached a form that is 0.32 eV lower, but isn't counted, as it spreads its hole over many atoms.", "In r²SCAN the level (+2/0) is under the valence edge, so that charge's holes would rather be in the band.", "In r²SCAN the level (+2/+1) is under the valence edge, so that charge's holes would rather be in the band.", "In r²SCAN the level (+1/0) is under the valence edge, so that charge's holes would rather be in the band."], "note_on_the_runs": "A run of rough relaxations has up to four, with the time of all and the steps of the longest.", "run_times": ["rough r²SCAN relaxations of a search, in our DFT code, 31 runs (156 atoms): 127 to 1,608 s each on 4 vCPUs (AMD EPYC, Intel Xeon).", "relaxations with a learned potential, and not DFT (156 atoms): 8 s on one shared H100.", "r²SCAN relaxation and single point, in our DFT code, 2 runs (156 atoms): 222 to 448 s each on 8 vCPUs (AMD EPYC, Intel Xeon).", "single points in HSE06, DD-PBE0, HISS, with the search for lower states, in our DFT code, 2 runs (156 atoms): 63 to 100 s each on one H100.", "HSE06 relaxation and single point, in our DFT code, 3 runs (156 atoms): 21 to 58 s each on one H100.", "r²SCAN force constants by finite differences, in our DFT code, 2 runs (156 atoms): 186 to 447 s each on 8 vCPUs (AMD EPYC).", "r²SCAN relaxation and single point, in our DFT code (156 atoms): 16 s on one H200.", "rough r²SCAN relaxations of a search, in our DFT code (156 atoms): 9 s on one H200.", "single points in HSE06, DD-PBE0, HISS, with the search for lower states, in our DFT code (156 atoms): 35 s on one H200.", "HSE06 relaxation and single point, in our DFT code (156 atoms): 25 s on one H200.", "single points in r²SCAN, HSE06, DD-PBE0, HISS, with the search for lower states, in our DFT code (156 atoms): 97 s on one H200.", "single points in HSE06, with the search for lower states, in our DFT code (156 atoms): 31 s on one H200."]}